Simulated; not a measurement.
{"series": "Ru(PhEt)* → Ru* + PhEt* (PhEt is ethylbenzene, C8H10), on the clean faces of conductors", "what_changes": "the face", "about": "These values are gathered from the members' own records, and the series may have further members that aren't given here. A pair of members is compared in the methods that have both. The methods disagree on it if two put it in opposite orders, each by more than any stated margin, and it's otherwise too close to tell if one is within that margin. Signs are counted likewise. A percentage is null where the mean size is within the margin. Agreement between methods doesn't show that they're right.", "quantities": [{"quantity": "the reaction's energy, in eV", "methods_and_checks": ["Plane-wave PAW DFT. rev-vdW-DF2 made the structures and vibrations, from starts that learned potentials proposed, and r²SCAN+rVV10, optB88-vdW and RPBE are single points on those structures. optB88-vdW is close kin to rev-vdW-DF2, so their agreement shows little, and RPBE has no dispersion, so it binds large fragments too weakly. A star marks what is adsorbed. Each fragment is alone in its cell on a clean face, where a film that grows is crowded and rough. Energies are electronic, with no zero-point energy unless they say so. Against 9 binding energies of H, O and small molecules on Ru, Rh and Ir, derived from measurements, the mean absolute error was 0.33 eV (29% of the mean size) in rev-vdW-DF2, 0.49 (43%) in r²SCAN+rVV10, 0.33 (29%) in optB88-vdW and 0.29 (25%) in RPBE. In rev-vdW-DF2, all of them were too strong. RPBE's error is mostly that of NH₃ and two alkanes, which it binds too weakly or not at all. In rev-vdW-DF2, 7 differences between them of over 0.2 eV (0.61 on average) were 25% off, and 100% had the right sign. So rev-vdW-DF2 missed our pass mark (0.2 eV and 25%, with differences under 50% off and 85% right in sign). Trends between faces are barely tested. No measured case had a halogen, a precursor or a large ligand, or was on Mo or a compound. In all 26 whole reactions that were checked against tabulated enthalpies (of metal halides, carbonyls and RuO₄), all four methods put the way from the gaseous precursor to the film too far uphill, by a mean 1.6 to 1.9 eV a molecule (47% to 57% of the mean size). Their spread doesn't show this error, and how it's shared among the steps is unknown."], "members": [{"member": "Ru(0001)", "rev-vdW-DF2": -0.38, "r²SCAN+rVV10": -0.45, "optB88-vdW": -0.19, "RPBE": 0.34}, {"member": "Ru(10-11)", "rev-vdW-DF2": -0.41, "r²SCAN+rVV10": -0.48, "optB88-vdW": -0.22, "RPBE": 0.33}, {"member": "Ru(10-15)", "note": "Ru(PhEt)* has a ring that lies on the slab, and holds its Ru by only one carbon, so it's well on the way to splitting.", "rev-vdW-DF2": 0.24, "r²SCAN+rVV10": 0.27, "optB88-vdW": 0.21, "RPBE": 0.17}], "agreement": {"margin": 0.05, "all methods but RPBE": {"on_each_member's_sign": {"agree": 3, "disagree": 0}, "on_each_pair's_order": {"agree": 2, "disagree": 0, "too_close_to_tell": 1}}, "all methods": {"on_each_member's_sign": {"agree": 1, "disagree": 2}, "on_each_pair's_order": {"agree": 0, "disagree": 2, "too_close_to_tell": 1}}, "r²SCAN+rVV10 against rev-vdW-DF2": {"on_each_member's_sign": {"agree": 3, "disagree": 0}, "on_each_pair's_order": {"agree": 2, "disagree": 0, "too_close_to_tell": 1}, "mean_difference": -0.0367, "mean_absolute_difference_as_percent_of_the_mean_size": 16.5, "mean_absolute_difference_in_changes_between_members_as_percent_of_their_mean_size": 15.4}, "optB88-vdW against rev-vdW-DF2": {"on_each_member's_sign": {"agree": 3, "disagree": 0}, "on_each_pair's_order": {"agree": 2, "disagree": 0, "too_close_to_tell": 1}, "mean_difference": 0.117, "mean_absolute_difference_as_percent_of_the_mean_size": 39.8, "mean_absolute_difference_in_changes_between_members_as_percent_of_their_mean_size": 33.8}, "RPBE against rev-vdW-DF2": {"on_each_member's_sign": {"agree": 1, "disagree": 2}, "on_each_pair's_order": {"agree": 0, "disagree": 2, "too_close_to_tell": 1}, "mean_difference": 0.463, "mean_absolute_difference_as_percent_of_the_mean_size": 148.5, "mean_absolute_difference_in_changes_between_members_as_percent_of_their_mean_size": 124.6}}}, {"quantity": "the barrier, as the rise from the reactants to the highest of them, the top and the products, in eV", "methods_and_checks": ["Plane-wave PAW DFT. rev-vdW-DF2 made the structures and vibrations, from starts that learned potentials proposed, and r²SCAN+rVV10, optB88-vdW and RPBE are single points on those structures. optB88-vdW is close kin to rev-vdW-DF2, so their agreement shows little, and RPBE has no dispersion, so it binds large fragments too weakly. A star marks what is adsorbed. Each fragment is alone in its cell on a clean face, where a film that grows is crowded and rough. Energies are electronic, with no zero-point energy unless they say so. Against 15 barriers of small molecules on Ru, Rh, Ir and NiAl, derived from measurements (three are those of functionals that match molecular beams, one of them RPBE), the mean absolute error was 0.41 eV (46% of the mean size) in rev-vdW-DF2, 0.50 (55%) in r²SCAN+rVV10, 0.35 (39%) in optB88-vdW and 0.16 (18%) in RPBE. On average rev-vdW-DF2 put the 7 from the gas 0.56 eV (77%) too low, the 5 splittings on the surface 0.29 eV (31%) too low and the 3 recombinations 0.28 eV (22%) too high. In rev-vdW-DF2, 29 differences between them of over 0.2 eV (0.87 on average) were 58% off, and 86% had the right sign. So rev-vdW-DF2 missed our pass mark (0.2 eV and 25%, with differences under 50% off and 85% right in sign). RPBE met it. Trends between faces are barely tested. No measured case had a halogen, a precursor or a large ligand, or was on Mo or a silicide. In all 26 whole reactions that were checked against tabulated enthalpies (of metal halides, carbonyls and RuO₄), all four methods put the way from the gaseous precursor to the film too far uphill, by a mean 1.6 to 1.9 eV a molecule (47% to 57% of the mean size). Their spread doesn't show this error, and how it's shared among the steps is unknown."], "members": [{"member": "Ru(0001)", "rev-vdW-DF2": 0.77, "r²SCAN+rVV10": 0.79, "RPBE": 1.49}, {"member": "Ru(10-11)", "note": "The reactants are still whole on both sides of this saddle, so it only changes how they're bound. ", "rev-vdW-DF2": 1.01, "r²SCAN+rVV10": 1.06, "optB88-vdW": 1.01, "RPBE": 1.29}, {"member": "Ru(10-15)", "note": "Ru(PhEt)* has a ring that lies on the slab, and holds its Ru by only one carbon, so it's well on the way to splitting. ", "r²SCAN+rVV10": 1.07, "RPBE": 1.06}]}]}